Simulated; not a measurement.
{"formula": "NiTiO3", "space_group": "R-3", "property": "magnetic ordering temperature, exchange couplings and magnons", "method": {"name": "r²SCAN+U (U = 2.4 eV on Ni and 1.4 eV on Ti) fit to collinear orders' energies, with a classical Monte Carlo", "program": "The DFT code and UppASD 6.0.2", "known_error": "On oxides and fluorides with a U it was mostly too low, and came within a quarter of the measured ordering temperature for 7 of 9 in our first test but only 1 of 11 in a second, where it gave 0.1 to 2 times the measured one, and it was far too high for a ferromagnetic iodide."}, "notes": ["The couplings are from the energies of collinear orders, with the relaxed crystal held. 14 runs were made, in cells of up to 20 atoms. The k-meshes have 49 to 98 points.", "The magnons are from linear spin-wave theory without anisotropy.", "The Curie–Weiss temperature is much rougher than an ordering temperature, and can have the wrong sign where couplings compete.", "A coupling's neighbours are the number of such pairs that an atom of its first site has, on average.", "With the same couplings, quantum spins S would have mean-field and Curie–Weiss temperatures (S + 1)/S times as large as these classical ones.", "With a U the couplings and magnons may still be too strong. Classical spins order too low, which can hide that in the temperature.", "The remaining notes are on the crystal's structure and ground state.", "In our tests on oxides of divalent Mn or Ni, the gap in r²SCAN with a U was mostly too narrow, by up to 1.8 eV.", "r²SCAN+U can choose the wrong magnetic order, or give one to a crystal that really has none."], "values": {"neel_temperature_K": 13, "mean_field_temperature_K": 16, "curie_weiss_temperature_K": -1.0, "model_keeps_the_order": true, "magnon_bandwidth_meV": 4.6, "fastest_magnon_speed_km_per_s": 1.3, "mean_spins_with_what_they_induce_μB": {"Ni": 2.0}, "chief_couplings": [{"pair": "Ni–Ni", "distance_Å": 2.95, "neighbours": 3, "spins": "parallel", "J_meV": 0.32}, {"pair": "Ni–Ni", "distance_Å": 4.13, "neighbours": 1, "spins": "opposed", "J_meV": 0.03}, {"pair": "Ni–Ni", "distance_Å": 5.04, "neighbours": 6, "spins": "parallel", "J_meV": 0.11}, {"pair": "Ni–Ni", "distance_Å": 5.44, "neighbours": 6, "spins": "opposed", "J_meV": -0.11}, {"pair": "Ni–Ni", "distance_Å": 5.84, "neighbours": 3, "spins": "opposed", "J_meV": -0.41}, {"pair": "Ni–Ni", "distance_Å": 5.84, "neighbours": 3, "spins": "parallel", "J_meV": 0.08}, {"pair": "Ni–Ni", "distance_Å": 7.42, "neighbours": 6, "spins": "opposed", "J_meV": -0.05}]}, "measured": ["The measured magnetic order is antiferromagnetic, in an A-type pattern, at 5 K, by neutron diffraction, on a powder (Rathnayaka et al., arXiv:2509.00513, 2025).", "The measured Néel temperature is 22 ± 1 K, by neutron diffraction, on a single crystal (Dey et al., arXiv:2102.09417, 2021).", "The measured top of the magnon band is 3.7 meV, at 2.4 K, by inelastic neutron scattering, on a single crystal (Kikuchi et al., arXiv:2411.11311, 2024).", "A real order can be non-collinear, or repeat over a longer distance than any of the few arrangements that are calculated.", "A measured magnon band includes the anisotropy, and may be that of a non-collinear order.", "Measured: Curie-Weiss temperature -13 K (ilmenite, dc susceptibility).", "Measured: Curie-Weiss temperature -11 K.", "Measured: Néel temperature 23 K."], "structure": {"cell": {"a": 5.042, "c": 13.797}, "sites": [["Ni", "6c", 0, 0, 0.1496], ["Ti", "6c", 0, 0, 0.356], ["O", "18f", 0.0157, 0.7015, 0.2533]], "relaxed_in": "r²SCAN+U (U = 2.4 eV on Ni and 1.4 eV on Ti)", "starting_structure": "a measured one from the Crystallography Open Database"}, "ground_state": {"method": "r²SCAN+U", "program": "dft", "energy_above_hull_meV_per_atom": 0, "magnetic_order": "antiferromagnetic"}, "notes_on_the_results": {"notes": ["They are fitted to E = −Σ J e·e over pairs of unit vectors, so a positive J favours parallel spins. There are 7 couplings, out to 7.4 Å, which take in those of longer bonds. The fit has no separate term for 2 bonds within that reach. The fit misses the energies by 0.00 meV per spin, where those energies span 2.4 meV per spin.", "All of one atom's couplings add up to: Ni +4.04 meV. In such a sum each counts as positive where it favours this order. In the model, parallel spins lie 2.2 meV per spin above this order, with the structure held.", "In the model this order is stable against every small turn, so no spiral, canting or other order lies lower."]}, "run_times": {"this_property": ["r²SCAN+U single point, 6 runs (spin-polarised): from 17 s (10 atoms, 98 k-points) to 55 s (20 atoms, 49 k-points) on 4 vCPUs (Intel Xeon), summing to 2.9 min.", "r²SCAN+U single point, 8 runs (20 atoms, spin-polarised): from 13 s to 51 s (both of those: 54 k-points) on 16 vCPUs, summing to 3.6 min.", "UppASD, classical Heisenberg Monte Carlo temperature scan with the model's ground state and spin waves (4 spins and 56 couplings per cell, supercells of some thousands of spins): 21 s on 16 vCPUs (Intel Xeon).", "Together these used 75 vCPU-minutes."]}}